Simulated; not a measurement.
{"formula": "C17H14FeO3", "space_group": "P-1", "property": "band gap", "method": {"name": "HSE06, without phonons or spin–orbit coupling, but for the values that name the coupling", "program": "dft", "known_error": ""}, "notes": ["If this gap lies between the filled and the empty d levels of Fe, HSE06 may overstate it, since in pyrite it sets such levels over 1 eV farther apart than GW does (Zhang and Jiang, 2021, Front. Chem. 9, 747972).", "Coordinates of k are in the reciprocal axes of the conventional cell."], "values": {"band_gap_eV": 3.25, "gap_type": "direct", "valence_top_at": "Γ", "conduction_bottom_at": "Γ", "least_direct_gap_eV": 3.25, "band_gap_with_spin_orbit_eV": 3.25}, "structure": {"cell": {"a": 7.597, "b": 8.015, "c": 11.819, "alpha": 98.35, "beta": 103.78, "gamma": 102.63}, "sites": [["Fe", "2i", 0.1813, 0.426, 0.2762], ["H", "2i", -0.0128, 0.925, 0.1356], ["H", "2i", 0.0379, 0.2085, 0.0508], ["H", "2i", 0.0716, 0.9446, 0.3383], ["H", "2i", 0.1253, 0.6595, 0.6323], ["H", "2i", 0.1249, 0.3711, 0.5467], ["H", "2i", 0.1912, 0.6834, 0.8561], ["H", "2i", 0.1699, 0.4031, 0.7346], ["H", "2i", 0.2218, 0.0226, 0.147], ["H", "2i", 0.2625, 0.4401, 0.9522], ["H", "2i", 0.2993, 0.0661, 0.3516], ["H", "2i", 0.299, 0.0606, 0.5321], ["H", "2i", 0.4498, -0.0054, 0.7058], ["H", "2i", 0.4498, 0.257, 0.0492], ["H", "2i", 0.4563, 0.9666, 0.0757], ["C", "2i", 0.0451, 0.7197, 0.6823], ["C", "2i", 0.0454, 0.1978, 0.1421], ["C", "2i", 0.0821, 0.7335, 0.8064], ["C", "2i", 0.1031, 0.0415, 0.1795], ["C", "2i", 0.1097, 0.22, 0.3759], ["C", "2i", 0.1511, 0.0594, 0.3147], ["C", "2i", 0.1668, 0.2614, 0.5054], ["C", "2i", 0.1626, 0.5601, 0.1711], ["C", "2i", 0.2445, 0.6079, 0.3954], ["C", "2i", 0.2583, 0.1699, 0.5745], ["C", "2i", 0.2537, 0.3228, 0.7754], ["C", "2i", 0.3075, 0.1986, 0.7037], ["C", "2i", 0.3048, 0.3432, 0.8982], ["C", "2i", 0.398, 0.3801, 0.282], ["C", "2i", 0.4107, 0.0939, 0.7601], ["C", "2i", 0.4095, 0.2393, 0.9529], ["C", "2i", 0.4613, 0.1142, 0.883], ["O", "2i", 0.1476, 0.643, 0.0994], ["O", "2i", 0.2921, 0.7305, 0.4708], ["O", "2i", 0.4659, 0.6614, 0.7173]], "relaxed_in": "r²SCAN+rVV10", "starting_structure": "a measured one from the Crystallography Open Database"}, "ground_state": {"method": "r²SCAN+rVV10", "program": "dft", "energy_above_hull_meV_per_atom": 218, "band_gap_eV": 2.55, "magnetic_order": "none"}, "notes_on_the_results": {"notes": ["The valence bands are as high at a point near k = (−0.33, 0.08, 0.33), to within 0.01 eV.", "Spin–orbit coupling doesn't change the gap in r²SCAN on this structure, and so is taken not to change HSE06's.", "The remaining notes are on the crystal's structure and ground state.", "Its volume ends 8% smaller than in the measured structure from which it began. The calculation leaves out thermal and zero-point expansion."]}, "run_times": {"this_property": ["HSE06 single point with band energies (70 atoms, 18 k-points, bands at 8 k-points): 57 s on 32 vCPUs (Intel Xeon).", "r²SCAN single point, 2 runs (70 atoms): 10 s (18 k-points) and 36 s (75 k-points) on 16 vCPUs.", "r²SCAN single point with band energies, 2 runs (70 atoms, 18 k-points): 13 s (bands at 37 k-points) and 29 s (bands at 77 k-points) on 16 vCPUs (AMD EPYC).", "r²SCAN+SOC single point with band energies (70 atoms, 18 k-points, with a search for the band edges over many further k-points): 27 s on 16 vCPUs (AMD EPYC).", "Together these used 61 vCPU-minutes.", "Of these, the runs added for a study of the band edges with spin–orbit coupling (methods run: r²SCAN, r²SCAN+SOC) used 31 vCPU-minutes.", "A calculation may also rest on runs that weren't added for it."]}}